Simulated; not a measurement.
{"formula": "NbIr2Zn", "space_group": "I4/mmm", "property": "plasma frequency and Fermi velocity", "method": {"name": "r²SCAN", "program": "The DFT code and BoltzTraP2 26.3.1", "known_error": "In our tests on 28 metals, its plasma frequencies missed the measured ones by 13% in the median and were mostly too high, most of all in the magnets Fe and FeSn, at 1.7 and 2.6 times the measured."}, "notes": ["BoltzTraP2 interpolated the bands from 301 irreducible k-points. The sums over the Fermi surface are at 300 K, without spin–orbit coupling. The plasma frequency is Drude's, unscreened. All electrons are taken to have one mean free path λ, which isn't calculated. Correlations that make electrons heavier are left out."], "structure": {"cell": {"a": 4.071, "c": 7.169}, "sites": [["Nb", "2a", 0, 0, 0], ["Ir", "4d", 0, 0.5, 0.25], ["Zn", "2b", 0, 0, 0.5]], "relaxed_in": "r²SCAN", "starting_structure": "a calculated one from the Alexandria database"}, "values": {"plasma_frequency_eV": 5.48, "rms_fermi_velocity_1e5_m_per_s": 7.38, "resistivity_times_mean_free_path_1e-16_ohm_m2": 12.4, "lowest_plasma_frequency_eV": 3.36, "highest_plasma_frequency_eV": 8.2, "resistivity_times_mean_free_path_along_best_axis_1e-16_ohm_m2": 5.61, "resistivity_times_mean_free_path_along_worst_axis_1e-16_ohm_m2": 31.7}, "ground_state": {"method": "r²SCAN", "program": "dft", "energy_above_hull_meV_per_atom": 0, "magnetic_order": "none"}, "notes_on_the_results": {"notes": ["The plasma frequency is 3.36 eV in the ab plane and 8.20 along c, with a root mean square of 5.48. On their own k-mesh, these sums have 0.31 states per eV and atom at the Fermi level.", "The resistivity times λ is 31.7 × 10⁻¹⁶ Ω m² in the ab plane and 5.61 along c, with a harmonic mean of 12.4."]}, "run_times": {"this_property": ["r²SCAN single point with band energies, 3 runs (4 atoms, 800 k-points): from 10 s (bands at 163 k-points) to 14 s (bands at 301 k-points) on 4 vCPUs (AMD EPYC), summing to 37 s.", "BoltzTraP2, band interpolation and Boltzmann transport, 2 runs (4 atoms, 5 bands): 10 s (163 irreducible k-points) and 10 s (301 irreducible k-points) on 4 vCPUs (AMD EPYC).", "Together these used 3.8 vCPU-minutes."]}}